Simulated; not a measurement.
{"formula": "BiAlO3", "space_group": "R3c", "property": "point defect", "of": {"defect": "Mg on Al's site"}, "method": {"name": "HSE06 supercell at one k-point, with the atoms held where r²SCAN left them after a search in PBEsol, and corrected for its size", "program": "VASP 6.6.1, with our DFT code for the band gap and the permittivities, and pydefect 0.10.1 for the correction", "known_error": "Only two deep acceptors' levels were checked, which were 0.06 and 0.13 eV deeper than measured."}, "notes": ["Charges from +1 to −1 were calculated, in a supercell of 80 atoms whose images lie 10.7 Å apart. There, at one mean-value k-point, away from Γ, VASP relaxed eight defect structures with PBEsol, and then, with r²SCAN, the best at each charge that the defect held. A relaxation stops, often at its first step in the second functional, once it is predicted to gain under 4 meV more in the first or 8 meV in the second, and that gain is counted. One that runs out of steps may have up to 50 meV left. The size correction (after Kumagai and Oba) uses a static permittivity of 30 to 56 by axis.", "This Mg has no valence electron left to give once the defect's charge is −1, so at +1 the further holes are on the host's atoms, some of which may have formed a new bond. Only the nearest neighbours are listed, so longer bonds may be left out.", "In such a compound of Bi, HSE06's gap may be too wide as well as too narrow, and the levels' depths err with it.", "The remaining notes are on the crystal's structure and ground state.", "The measured crystal that matches it was made under high pressure, and may be only metastable at normal pressure.", "A real form can lie above another if it is made at high pressure or temperature. DFT can also misrank two forms, as r²SCAN puts rutile above anatase, and hcp Co above bcc.", "With spin–orbit coupling a gap in r²SCAN is usually too narrow, so it needn't be nearer the real one than the gap without."], "caution": "Some of these results are doubtful; see the notes after them.", "structure": {"cell": {"a": 5.373, "c": 13.358}, "sites": [["Bi", "6a", 0, 0, 0], ["Al", "6a", 0, 0, 0.2241], ["O", "18b", 0.1352, 0.3445, 0.295]], "relaxed_in": "r²SCAN", "starting_structure": "a measured one from the Crystallography Open Database"}, "values": {"host_band_gap_eV": 4.14, "stable_charges": null, "transition_levels": [{"charges": "+1/-1", "above_valence_band_eV": null, "below_conduction_band_eV": null}]}, "ground_state": {"method": "r²SCAN", "program": "our DFT code", "energy_above_hull_meV_per_atom": 53, "magnetic_order": "none"}, "notes_on_the_results": {"notes": ["VASP then ran HSE06 on two of the defect's structures and on the perfect cell, with the atoms held. Those are the states that were stable in r²SCAN or might become so, and the hybrid hasn't tested any other charge. The valence-band top is the perfect cell's highest level, moved by r²SCAN's step from its k-point to the true top, and the gap of 4.1 eV is HSE06's by our DFT code. These values leave out spin–orbit coupling, which narrows the ground state's gap by 0.43 eV.", "The study in r²SCAN has these doubts. At a charge of +1, but for the move of the valence-band top to HSE06's, holes are bound hardly more deeply than in the perfect crystal, if at all, and may lie on the host. So that charge isn't counted. Whether a charge more positive than 0 is stable isn't known, since that turns on an energy that this method can't give. The hybrid ran only on its structures, so a level beside a charge of +1 isn't settled here either.", "As the Fermi level rises through the gap, the defect's charge seems to go from +1 to −1. (+1/−1) isn't settled: at a charge of 0, the search for a trapped hole found only one that has at most a quarter of its orbital on any one atom, and whose depth this method can't give. Such a carrier can still be a small polaron that one atom shares with its neighbours. By r²SCAN or r²SCAN+rVV10, with the self-interaction taken out, most that we examined had over two thirds of their orbital on seven atoms. Whatever that state's energy, the charges +1 and −1 cross 0.17 eV above the valence-band top and 3.97 eV below the conduction-band bottom, so the acceptor level is at least that deep. The charge of +1 may not be stable at all, since the state at a charge of 0 may lie lower.", "Counting from the valence-band top, the study from r²SCAN's energies, in the same gap, has (+1/−1) unsettled at 0.19 eV. Not all of that study's levels are settled.", "At a charge of −1, it has 6 O at 1.98 to 2.09 Å, where Al had 6 O at 1.87 to 1.98 Å. At a charge of +1, it has 6 O at 1.91 to 2.10 Å, where Al had 6 O at 1.87 to 1.98 Å, and one O atom has moved 1.3 Å off its site.", "At a charge of +1, HSE06 leaves a force of 1.0 eV/Å, net of any in the perfect cell, on an atom, so that state might gain up to some tenths of an eV by relaxing.", "The remaining notes are on the crystal's structure and ground state.", "Another structure of this formula, one built by analogy with a form of BiGaO₃, in space group Pcca, lies 7 meV per atom below the crystal.", "Without spin–orbit coupling, a wide gap in r²SCAN of an oxide of Bi is typically within about 10% of the measured edge of absorption."]}, "run_times": {"this_property": ["Our DFT code, r²SCAN single point (10 atoms, 108 k-points): 6 s on 4 vCPUs (AMD EPYC).", "Our DFT code, HSE06 single point with band energies (10 atoms, 4×4×4 k-mesh, bands at 1 k-point): 13 s on 16 vCPUs (AMD EPYC).", "Our DFT code, r²SCAN single point with band energies (10 atoms, 196 k-points, bands at 4 k-points): 8 s on 4 vCPUs (AMD EPYC).", "Our DFT code, r²SCAN DFPT Γ-point phonons, permittivity and Born charges with their ground state (10 atoms, 108 k-points, further k-points of its own for the field's response): 13 s on 16 vCPUs (AMD EPYC).", "pydefect, finite-size charge corrections, 14 runs: 2 to 3 s each on 4 vCPUs, summing to 36 s.", "Its runs, timed or not, include those on the perfect crystal, and the semilocal search for the defect's structures."]}}